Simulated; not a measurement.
{"formula": "SrAg2SnSe3S", "space_group": "P1", "property": "surface energy and band edges", "of": {"face": "(1 -1 0)", "terminations": ["half a plane of Sr, with S at 0.67 Å beneath it as cut", "half a plane of Sr, with Se at 0.65 Å beneath it as cut"]}, "method": {"name": "r²SCAN+rVV10 on a slab", "program": "dft"}, "notes": ["The cut leaves half of one plane on each side, and a face that ends in a whole plane can have very different values.", "The slab's two sides differ, so its energy and stress are their means, and any pair of numbers is in the order of the terminations.", "The slab is bare and stoichiometric. A learned potential (PET-OMat) chose its cut.", "The values leave out spin–orbit coupling.", "The remaining notes are on the crystal's structure and ground state.", "r²SCAN+rVV10 puts Cu's and Ag's filled d levels too high, so such a compound's gap is typically 0.6 to 1.1 eV too narrow, and can close."], "caution": "Some of these results are doubtful; see the notes after them.", "values": {"mean_surface_energy_J_per_m2": null, "ionisation_energy_eV": null, "electron_affinity_eV": null}, "structure": {"cell": {"a": 6.435, "b": 6.463, "c": 6.484, "alpha": 104.26, "beta": 111.33, "gamma": 113.18}, "sites": [["Ag", "1a", 0, 0, 0], ["Ag", "1a", 0.0037, 0.6145, 0.647], ["Sr", "1a", 0.5048, 0.8215, 0.3325], ["Sn", "1a", 0.4916, 0.3194, 0.8288], ["Se", "1a", 0.4995, 0.9376, 0.854], ["Se", "1a", 0.5004, 0.3449, 0.4483], ["Se", "1a", 0.9067, 0.7069, 0.2103], ["S", "1a", 0.1046, 0.2967, 0.8168]], "relaxed_in": "r²SCAN+rVV10", "starting_structure": "a calculated one from the Open Quantum Materials Database", "slab": {"atoms": 64, "thickness_A": 21.5, "surface_cell": {"a": 7.1, "b": 10.8, "gamma": 90.4}}}, "ground_state": {"method": "r²SCAN+rVV10", "program": "dft", "energy_above_hull_meV_per_atom": 19, "magnetic_order": "none"}, "notes_on_the_results": {"notes": ["As cut, the slab seems to have an electric field inside, from a polar cut or from charge that passes between its sides, and it wasn't relaxed. Another termination of this face needn't have one. Such a field tilts a slab's levels, and makes its energy depend on its thickness. So its figures are unreliable, and none is given as a value.", "The cut breaks 7.8 Sr–Se (3.25 to 3.36 Å), 2.6 Ag–S (2.74 Å), 2.6 Ag–Se (2.83 Å) and 2.6 Sr–S (3.25 to 3.36 Å) bonds per nm², for the two new faces together."], "on_the_method": {"known_error": "None applies, since it gives no value."}}, "run_times": {"this_property": ["The learned potential PET-OMat, first guess at the structure, which DFT may not use (8 atoms): 8 s on 4 vCPUs (Intel Xeon).", "The learned potential PET-OMat, screening and relaxations of candidate slabs, 4 runs (at most 128 atoms): from 73 s (1 face) to 3.2 min (13 faces) on 16 vCPUs, summing to 7.8 min.", "r²SCAN+rVV10 single point, 13 runs: from 6 s (8 atoms, 160 k-points) to 1.9 min (64 atoms, 12 k-points, cell with vacuum) on 16 vCPUs, summing to 12 min.", "r²SCAN+rVV10 relaxation in a fixed cell, 4 runs (12 k-points, cell with vacuum): from 30 s (24 atoms, 6 steps) to 6.5 min (64 atoms, 8 steps) on 16 vCPUs, summing to 11 min.", "r²SCAN+rVV10 single point with band energies, 2 runs (cell with vacuum): 2.6 min (40 atoms, 16 k-points, bands at 20 k-points) and 5.6 min (64 atoms, 12 k-points, bands at 17 k-points) on 16 vCPUs (Intel Xeon).", "r²SCAN+rVV10 single point with band energies (8 atoms, 100 k-points, bands at 1 k-point): 31 s on 4 vCPUs (Intel Xeon).", "HSE06 single point with band energies (8 atoms, 100 k-points, bands at 2 k-points): 70 s on 16 vCPUs (AMD EPYC).", "HSE06 single point (8 atoms, 100 k-points): 3.3 min on 16 vCPUs (AMD EPYC).", "HSE06 single point (24 atoms, 9 k-points, cell with vacuum): 2.5 min on 16 vCPUs (Intel Xeon).", "Together these used 12 vCPU-hours.", "These runs were for 4 cuts of its faces together."]}}